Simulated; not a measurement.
{"formula": "IrTe8I5", "space_group": "P-1", "property": "orbital make-up of the electronic states", "method": {"name": "r²SCAN+rVV10, with Löwdin's projections of the states", "program": "our DFT code", "known_error": "In our tests on 61 crystals, our DFT code and VASP agreed within 0.05 eV on a centre and 1 point on a share nine times in ten, but another choice of orbitals often changes a share by 10 to 60% of itself, and typically moves a centre by 0.1 eV, or by 0.3 for an early metal's d and 0.7 for a metal's p."}, "notes": ["Our DFT code projects the states on free atoms' orbitals, made orthogonal by Löwdin's method, and our own script averages over energy, so counts and shares are approximate.", "A shell's centre is the mean energy of the middle 80% of its filled states, over all its element's atoms, and its marks are the means around their 10% and 90% points. Its count includes its share of the bonds, so a formally empty shell has one too.", "Energies are from the valence-band top, and states are counted down to −12 eV, or −17 for Te 5s, Te 5p and I 5p. A shell may have gaps between its marks, so its centre is a mean and needn't be a level. Weight in a distant band can pull a mark far out, and the centre too.", "The shares of the highest filled and the lowest empty state are means over any states that are degenerate with them. Those within 0.3 eV can differ, since a flatter band nearby can outweigh that state.", "The rest of the states lies in shells that aren't named, such as most elements' outer s, or in no orbital, as between the atoms. Most metals' empty p shells aren't projected on, so their neighbours' counts and shares take in part of that weight.", "These states are calculated without spin–orbit coupling, which would split I 5p, Ir 5d and Te 5p.", "The remaining notes are on the crystal's structure and ground state.", "With spin–orbit coupling a gap in r²SCAN+rVV10 is usually too narrow, so it needn't be nearer the real one than the gap without."], "caution": "The crystal's structure or ground state is in some doubt; see the notes after the results.", "structure": {"cell": {"a": 9.714, "b": 10.201, "c": 11.39, "alpha": 102.44, "beta": 113.06, "gamma": 92.18}, "sites": [["Ir", "2i", 0.1955, 0.1294, 0.1093], ["Te", "2i", 0.0494, 0.8532, 0.2745], ["Te", "2i", 0.069, 0.9373, 0.879], ["Te", "2i", 0.0772, 0.3186, 0.9839], ["Te", "2i", 0.2167, 0.7228, 0.007], ["Te", "2i", 0.303, 0.3136, 0.3405], ["Te", "2i", 0.31, 0.9375, 0.2351], ["Te", "2i", 0.3903, 0.0259, 0.8199], ["Te", "2i", 0.454, 0.1813, 0.0807], ["I", "2i", 0.0289, 0.4442, 0.3082], ["I", "2i", 0.2102, 0.1312, 0.4966], ["I", "2i", 0.3091, 0.3687, 0.8653], ["I", "2i", 0.379, 0.7721, 0.5699], ["I", "2i", 0.4231, 0.5285, 0.2655]], "relaxed_in": "r²SCAN+rVV10", "starting_structure": "a calculated one from the Materials Project"}, "values": {"filled_shells": {"Ir 5d": {"electrons_per_atom": 8.1, "centre_eV": -2.65, "lower_mark_eV": -4.7, "upper_mark_eV": -1.2}, "Te 5s": {"electrons_per_atom": 1.9, "centre_eV": -11.23, "lower_mark_eV": -13.5, "upper_mark_eV": -6.0}, "Te 5p": {"electrons_per_atom": 3.8, "centre_eV": -3.21, "lower_mark_eV": null, "upper_mark_eV": -0.7}, "I 5p": {"electrons_per_atom": 5.3, "centre_eV": -1.77, "lower_mark_eV": -4.1, "upper_mark_eV": -0.6}}, "shares_within_0.3_eV_of_the_valence_band_top_percent": {"Te 5p": 60, "I 5p": 31, "Ir 5d": 3, "Te 5s": 3, "the rest": 3}, "shares_within_0.3_eV_of_the_conduction_band_bottom_percent": {"Te 5p": 69, "I 5p": 19, "Ir 5d": 4, "Te 5s": 2, "the rest": 6}, "shares_of_the_highest_filled_state_percent": {"Te 5p": 53, "I 5p": 39, "Te 5s": 4, "Ir 5d": 3, "the rest": 2}, "shares_of_the_lowest_empty_state_percent": {"Te 5p": 68, "I 5p": 16, "Ir 5d": 6, "Te 5s": 4, "the rest": 6}}, "ground_state": {"method": "r²SCAN+rVV10", "program": "our DFT code", "energy_above_hull_meV_per_atom": 5, "magnetic_order": "none"}, "notes_on_the_results": {"notes": ["Part of Te 5p lies far down, among the s bands, which pull its lower mark down to −6.7 eV, so that isn't given as a value.", "The remaining notes are on the crystal's structure and ground state.", "The ground state's band edges weren't searched for again with spin–orbit coupling, so its gap with that may be too wide.", "In our tests on compounds of Rh, Ir, Pd, Pt or Au with oxygen or a halogen, so narrow a gap in r²SCAN+rVV10 was typically 45 to 65% narrower than HSE06's, which may itself be too wide."]}, "run_times": {"this_property": ["Our DFT code, r²SCAN+rVV10 single point with density of states (28 atoms, 3×3×3 k-mesh, 252-point k-mesh for the density of states): 16 min on 16 vCPUs (AMD EPYC)."]}}